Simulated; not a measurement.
{"material": "Ca(111) on VSi-ended V₃Si(001) (A15 structure)", "family": "metal films on silicides and a germanide", "design": {"metal": "Ca(111)", "substrate": "V3Si(001):VSi"}, "interface": "Ca(111) on VSi-ended V₃Si(001) (A15 structure)", "metal_structure": "fcc", "model": "A clean film on a clean face, at 0 K. It is strained to a common cell with at least six of its atoms to a layer, and never to a smaller one or a multiple of that, even where the two lattices match, so it usually meets the face at many different sites. The work of adhesion is the work to part them, or twice the metal's surface energy if that is less. The contact angle follows from it by the Young–Dupré equation.", "method": "r²SCAN+rVV10 with PAW at 450 eV, in the DFT code. The learned potential PET-MAD searched for the face's reconstruction and the film's placing, and DFT relaxed the lowest that it found, with the ceramic's lower half held and the film's outer layers rigid. There is no dipole correction. Each material's crystal and surface energy, and an insulator's band edges, were calculated once beforehand, and aren't among this design's timed runs.", "check_against_measurements": {"summary": "No measurement of wetting was found for these crystals, so the values are unchecked. On insulating oxides and halides, the same method's changes were 0.73 J/m² off, against 0.84 for predicting none.", "properties": {}}, "warnings": ["This face's ending names its highest atoms, or an ionic crystal's highest cation, which needn't make up its whole outer plane."], "caution": "Some of these results are doubtful; see the notes after them.", "work_of_adhesion_J_per_m2": 1.12, "work_to_part_J_per_m2": 2.47, "work_to_part_before_sides_relax_J_per_m2": 2.6, "work_to_part_by_PET_MAD_J_per_m2": 2.1, "given_back_as_sides_relax_J_per_m2": {"film": 0.08, "ceramic": 0.05}, "contact_angle_degrees": 0, "metal_surface_energy_J_per_m2": 0.56, "ceramic_surface_energy_mean_of_both_faces_J_per_m2": 2.97, "first_layer_above_highest_ceramic_atom_angstrom": 2.46, "first_layer_to_nearest_ceramic_atom": {"Ca–V": {"least_angstrom": 2.96, "mean_angstrom": 3.06, "film_atoms": 9, "film_atoms_near_the_least": 9, "near_means_within_angstrom": 0.35}, "Ca–Si": {"least_angstrom": 2.99, "mean_angstrom": 3.18, "film_atoms": 9, "film_atoms_near_the_least": 7, "near_means_within_angstrom": 0.35}}, "in_the_top_angstrom_of_a_cell_of_the_bare_face": "1 Si and 3 V", "area_angstrom2": 109.0, "film_principal_strains": [-0.0284, -0.0651], "angle_as_laid_between_film_shortest_in_plane_bond_and_face_shortest_repeat_degrees": 15.9, "k_mesh": [4, 2, 1], "crystals": ["V₃Si is indexed in Pm-3n, with a = 4.668 Å, as DFT relaxed it. It started from the Crystallography Open Database's entry 2300555, which PET-MAD relaxed first."], "structure_relaxed_by_PET_MAD": {"cell_angstrom": [[4.668, 4.668, 0.0], [-9.337, 14.005, 0.0], [0.0, 0.0, 31.431]], "elements": ["V", "V", "V", "V", "V", "V", "V", "V", "V", "V", "Si", "Si", "Si", "Si", "Si", "V", "V", "V", "V", "V", "V", "V", "V", "V", "V", "V", "V", "V", "V", "V", "Si", "Si", "Si", "Si", "Si", "V", "V", "V", "V", "V", "V", "V", "V", "V", "V", "V", "V", "V", "V", "V", "Si", "Si", "Si", "Si", "Si", "V", "V", "V", "V", "V", "V", "V", "V", "V", "V", "V", "V", "V", "V", "V", "Si", "Si", "Si", "Si", "Si", "V", "V", "V", "V", "V", "Ca", "Ca", "Ca", "Ca", "Ca", "Ca", "Ca", "Ca", "Ca", "Ca", "Ca", "Ca", "Ca", "Ca", "Ca", "Ca", "Ca", "Ca", "Ca", "Ca", "Ca", "Ca", "Ca", "Ca", "Ca", "Ca", "Ca", "Ca", "Ca", "Ca", "Ca", "Ca", "Ca", "Ca", "Ca", "Ca"], "positions_angstrom": [[-2.326, 5.938, 13.537], [-2.29, 10.473, 13.47], [-2.299, 15.249, 13.52], [-6.959, 15.2, 13.503], [2.408, 5.805, 13.48], [-2.371, 8.102, 13.526], [-2.362, 12.857, 13.481], [-6.997, 12.74, 13.538], [2.28, 3.527, 13.494], [-2.361, 3.466, 13.513], [-4.672, 9.337, 13.486], [-4.671, 13.992, 13.685], [4.734, 4.68, 13.533], [-0.05, 4.653, 13.56], [0.024, 9.354, 13.673], [-0.019, 11.664, 12.538], [-4.634, 11.683, 12.547], [-4.68, 16.329, 12.591], [0.009, 2.336, 12.523], [0.027, 7.012, 12.602], [-3.483, 9.328, 11.221], [-3.512, 14.011, 11.287], [-8.147, 14.0, 11.237], [1.166, 4.668, 11.246], [1.162, 9.336, 11.292], [-1.148, 9.331, 11.285], [-5.847, 9.345, 11.221], [-5.818, 14.005, 11.299], [3.509, 4.669, 11.241], [-1.175, 4.673, 11.25], [-2.328, 7.001, 11.239], [-2.331, 11.671, 11.242], [-7.0, 11.673, 11.237], [2.341, 2.335, 11.247], [2.334, 7.003, 11.247], [-4.666, 7.002, 10.12], [-4.661, 11.674, 10.122], [-4.665, 16.341, 10.132], [0.005, 2.336, 10.118], [0.005, 7.004, 10.134], [-2.334, 5.836, 8.934], [-2.334, 10.504, 8.934], [-7.003, 10.504, 8.934], [-7.003, 15.172, 8.934], [2.334, 5.836, 8.934], [-2.334, 8.17, 8.934], [-2.334, 12.838, 8.934], [-7.003, 12.838, 8.934], [2.334, 3.501, 8.934], [-2.334, 3.501, 8.934], [-4.668, 9.337, 8.934], [-4.668, 14.005, 8.934], [0.0, 0.0, 8.934], [-0.0, 4.668, 8.934], [-0.0, 9.337, 8.934], [-0.0, 11.671, 7.685], [-4.668, 11.671, 7.685], [-4.668, 16.339, 7.685], [-0.0, 2.334, 7.685], [-0.0, 7.002, 7.685], [-3.548, 9.337, 6.643], [-3.548, 14.006, 6.643], [-8.217, 14.006, 6.643], [1.12, 4.669, 6.643], [1.12, 9.337, 6.643], [-1.12, 9.336, 6.643], [-5.788, 9.336, 6.643], [-5.788, 14.005, 6.643], [3.548, 4.668, 6.643], [-1.12, 4.668, 6.643], [-2.334, 7.002, 6.595], [-2.334, 11.671, 6.595], [-7.002, 11.671, 6.595], [2.334, 2.334, 6.595], [2.334, 7.002, 6.595], [-4.668, 7.002, 5.5], [-4.668, 11.671, 5.5], [-4.668, 16.339, 5.5], [0.0, 2.334, 5.5], [0.0, 7.002, 5.5], [-3.021, 14.65, 16.365], [0.412, 15.909, 15.726], [-0.306, 12.023, 15.698], [-5.434, 17.193, 15.959], [-2.027, 18.426, 16.419], [-8.401, 20.06, 16.021], [-4.633, 20.965, 15.65], [-6.142, 27.284, 16.337], [-7.159, 23.568, 16.421], [-1.552, 16.166, 19.512], [-2.63, 12.428, 19.399], [0.949, 13.509, 19.426], [-4.19, 18.728, 19.513], [-5.163, 15.135, 19.579], [-6.762, 21.314, 19.467], [-3.156, 22.328, 19.297], [-9.336, 23.917, 19.564], [-5.68, 24.995, 19.57], [-0.077, 17.615, 22.728], [-1.115, 13.984, 22.728], [-2.152, 10.353, 22.728], [-2.671, 20.208, 22.728], [-3.708, 16.578, 22.728], [-5.265, 22.802, 22.728], [-6.302, 19.171, 22.728], [-7.858, 25.396, 22.728], [-8.896, 21.765, 22.728], [-3.19, 14.503, 25.931], [0.441, 15.54, 25.931], [-0.596, 11.909, 25.931], [-5.783, 17.096, 25.931], [-2.152, 18.134, 25.931], [-8.377, 19.69, 25.931], [-4.746, 20.727, 25.931], [-6.302, 26.952, 25.931], [-7.339, 23.321, 25.931]]}, "structure_relaxed_by_DFT": {"cell_angstrom": [[4.668, 4.668, 0.0], [-9.337, 14.005, 0.0], [0.0, 0.0, 31.431]], "elements": ["V", "V", "V", "V", "V", "V", "V", "V", "V", "V", "Si", "Si", "Si", "Si", "Si", "V", "V", "V", "V", "V", "V", "V", "V", "V", "V", "V", "V", "V", "V", "V", "Si", "Si", "Si", "Si", "Si", "V", "V", "V", "V", "V", "V", "V", "V", "V", "V", "V", "V", "V", "V", "V", "Si", "Si", "Si", "Si", "Si", "V", "V", "V", "V", "V", "V", "V", "V", "V", "V", "V", "V", "V", "V", "V", "Si", "Si", "Si", "Si", "Si", "V", "V", "V", "V", "V", "Ca", "Ca", "Ca", "Ca", "Ca", "Ca", "Ca", "Ca", "Ca", "Ca", "Ca", "Ca", "Ca", "Ca", "Ca", "Ca", "Ca", "Ca", "Ca", "Ca", "Ca", "Ca", "Ca", "Ca", "Ca", "Ca", "Ca", "Ca", "Ca", "Ca", "Ca", "Ca", "Ca", "Ca", "Ca", "Ca"], "positions_angstrom": [[-2.323, 5.884, 13.532], [-2.314, 10.531, 13.494], [-2.309, 15.176, 13.49], [-6.993, 15.233, 13.525], [2.374, 5.824, 13.465], [-2.361, 8.163, 13.493], [-2.35, 12.813, 13.496], [-7.013, 12.806, 13.528], [2.294, 3.491, 13.488], [-2.345, 3.456, 13.521], [-4.669, 9.337, 13.467], [-4.678, 13.994, 13.624], [4.691, 4.694, 13.506], [-0.024, 4.644, 13.52], [0.013, 9.359, 13.617], [0.007, 11.677, 12.535], [-4.678, 11.671, 12.545], [-4.66, 16.346, 12.614], [-0.005, 2.336, 12.507], [0.002, 7.003, 12.625], [-3.491, 9.336, 11.218], [-3.51, 14.01, 11.27], [-8.16, 14.004, 11.24], [1.164, 4.669, 11.233], [1.162, 9.336, 11.277], [-1.16, 9.336, 11.267], [-5.845, 9.341, 11.218], [-5.83, 14.009, 11.279], [3.502, 4.666, 11.228], [-1.175, 4.673, 11.244], [-2.328, 7.001, 11.24], [-2.336, 11.673, 11.228], [-7.007, 11.676, 11.242], [2.344, 2.334, 11.232], [2.324, 7.005, 11.232], [-4.665, 6.999, 10.097], [-4.672, 11.675, 10.097], [-4.665, 16.336, 10.105], [-0.0, 2.334, 10.094], [-0.002, 7.005, 10.106], [-2.334, 5.836, 8.934], [-2.334, 10.504, 8.934], [-7.003, 10.504, 8.934], [-7.003, 15.172, 8.934], [2.334, 5.836, 8.934], [-2.334, 8.17, 8.934], [-2.334, 12.838, 8.934], [-7.003, 12.838, 8.934], [2.334, 3.501, 8.934], [-2.334, 3.501, 8.934], [-4.668, 9.337, 8.934], [-4.668, 14.005, 8.934], [0.0, 0.0, 8.934], [0.0, 4.668, 8.934], [0.0, 9.337, 8.934], [-0.0, 11.671, 7.685], [-4.668, 11.671, 7.685], [-4.668, 16.339, 7.685], [-0.0, 2.334, 7.685], [-0.0, 7.002, 7.685], [-3.548, 9.337, 6.643], [-3.548, 14.006, 6.643], [-8.217, 14.006, 6.643], [1.12, 4.669, 6.643], [1.12, 9.337, 6.643], [-1.12, 9.336, 6.643], [-5.788, 9.336, 6.643], [-5.788, 14.005, 6.643], [3.548, 4.668, 6.643], [-1.12, 4.668, 6.643], [-2.334, 7.002, 6.595], [-2.334, 11.671, 6.595], [-7.002, 11.671, 6.595], [2.334, 2.334, 6.595], [2.334, 7.002, 6.595], [-4.668, 7.002, 5.5], [-4.668, 11.671, 5.5], [-4.668, 16.339, 5.5], [0.0, 2.334, 5.5], [0.0, 7.002, 5.5], [-3.036, 14.64, 16.352], [0.32, 15.943, 15.725], [-0.271, 12.028, 15.708], [-5.443, 17.236, 15.987], [-2.052, 18.473, 16.473], [-8.436, 20.032, 16.027], [-4.663, 20.979, 15.651], [-6.196, 27.328, 16.343], [-7.195, 23.54, 16.469], [-1.541, 16.139, 19.494], [-2.62, 12.394, 19.324], [0.943, 13.483, 19.414], [-4.197, 18.701, 19.522], [-5.143, 15.102, 19.57], [-6.738, 21.278, 19.426], [-3.153, 22.294, 19.244], [-9.329, 23.896, 19.572], [-5.668, 24.976, 19.543], [-0.064, 17.616, 22.709], [-1.101, 13.985, 22.709], [-2.138, 10.354, 22.709], [-2.657, 20.209, 22.709], [-3.694, 16.578, 22.709], [-5.251, 22.803, 22.709], [-6.288, 19.172, 22.709], [-7.844, 25.397, 22.709], [-8.882, 21.766, 22.709], [-3.176, 14.504, 25.913], [0.455, 15.541, 25.913], [-0.582, 11.91, 25.913], [-5.769, 17.097, 25.913], [-2.138, 18.134, 25.913], [-8.363, 19.691, 25.913], [-4.732, 20.728, 25.913], [-6.288, 26.953, 25.913], [-7.326, 23.322, 25.913]]}, "work_of_adhesion_is_capped": "The calculated work to part is larger than the metal's own work of cohesion, so the work of adhesion is the latter. The work to part is the interface's, and a margin of under about 0.1 J/m² doesn't settle which would break first.", "notes_on_the_results": {"known_limit": "The work to part is the strained film's, while the metal's surface energy is the unstrained one. The contact angle, the cap on the work of adhesion and any interface energy therefore mix the two, and may be biased where the strain changes the film's area by over 5%, as it does in this cell. The size of that bias wasn't calculated. "}, "run_times": ["search of a film's placings with PET-MAD (116 atoms): 67 s on 16 vCPUs (AMD EPYC).", "r²SCAN+rVV10 relaxation of a slab, 5 runs (36 to 116 atoms): 19 to 838 s each on 16 vCPUs (AMD EPYC, Intel Xeon)."]}